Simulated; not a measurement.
{"title": "SiHCl₃(g) → SiCl₃* + H*, at neighbouring atoms of two dimers in one row (bare Si and bare Si) on Si(001)-2×1", "sort": "dissociative adsorption", "process": "epitaxy on Si from the vapour, or its doping, pretreatment or contamination", "equation": "SiHCl₃(g) → SiCl₃* + H*", "surface": "Si(001)-2×1: rows of dimers, eight to a cell. It is clean. The site is neighbouring atoms of two dimers in one row (Si and Si), which are bare. In the equation, * marks a group on the surface.", "molecules": ["trichlorosilane"], "series": [{"series": "dissociative adsorption, as the reaction changes (crystal: Si; face: (001)-2×1; cover of the other sites: none; at neighbouring atoms of two dimers in one row (bare Si and bare Si))", "what_changes": "the reaction", "here": "SiHCl₃(g) → SiCl₃* + H*"}, {"series": "dissociative adsorption, as the site changes (reaction: SiHCl₃(g) → SiCl₃* + H*; crystal: Si; face: (001)-2×1; cover of the other sites: none)", "what_changes": "the site", "here": "at neighbouring atoms of two dimers in one row (bare Si and bare Si)"}, {"series": "dissociative adsorption, as the crystal changes (reaction: SiHCl₃(g) → SiCl₃* + H*; face: (001)-2×1; cover of the other sites: none; site: neighbouring atoms of two dimers in one row)", "what_changes": "the crystal", "here": "Si, at neighbouring atoms of two dimers in one row (bare Si and bare Si)"}, {"series": "dissociative adsorption, as the cover of the other sites changes (reaction: SiHCl₃(g) → SiCl₃* + H*; crystal: Si; face: (001)-2×1; at neighbouring atoms of two dimers in one row (bare Si and bare Si))", "what_changes": "the cover of the other sites", "here": "none"}, {"series": "dissociative adsorption, as the site's atoms change (reaction: SiHCl₃(g) → SiCl₃* + H*; crystal: Si; face: (001)-2×1; cover of the other sites: none; site: neighbouring atoms of two dimers in one row)", "what_changes": "the site's atoms", "here": "at neighbouring atoms of two dimers in one row (bare Si and bare Si)"}], "method": {"slab": "The slab has 7 atomic layers, and was built at the bulk's r²SCAN+rVV10 lattice constants. Its lowest two layers are held, as is the underside's ending of H. The top's reconstruction and cover were chosen, and weren't tested against others. For this record DFT relaxed all but the 64 held atoms of the slab's 144 (Si₁₁₂H₃₂), in a periodic cell of 15.37 by 15.37 Å at 90° (2.36 nm²) that is 25 Å high.", "dft": "Plane-wave PAW DFT in our DFT code, with a cutoff of 510 eV (around which the plane waves fade out), the single k-point (0.25, 0.25), Gaussian smearing of 0.02 eV and a dipole correction. Each gas is one molecule in a box, at the same cutoff. Structures were converged on r²SCAN+rVV10's own forces, to 0.03 eV/Å unless a doubt says otherwise, by our optimiser, in which a learned potential only chooses the next point. Each energy is then a single point with a search for lower electronic states, magnetic ones included. The values in HSE06-D3(BJ), rev-vdW-DF2 and RPBE are such single points on r²SCAN+rVV10's structures, and not those methods' own minima or saddles. RPBE has no dispersion term, so can put a state that dispersion binds, as it does a large adsorbed molecule, far too high.", "search": "Paths were searched with the potential PET-MAD (PET-MAD-S 1.6, learned from r²SCAN without spin), with D3(BJ) added. From 2 choices of reacting atoms it relaxed 107 poses with the bonds half made, tried to climb from 13 of them to saddles, and drove the bonds from 10 other starts, and found 6 paths, repeats included. 2 of the lowest paths were then tried in DFT. The record gives one that runs downhill from the gas if there is one, and otherwise the lowest, preferring those without side reactions. Each saddle has a negative curvature in DFT, and was followed down on both sides. A lower path, or another reaction altogether, may exist. Any barrier between the gas and the path's start wasn't searched for in DFT.", "zero_point_terms": "They are harmonic, from the vibrations of 12 atoms at and around the reacting bonds, with all the others held. Each is for r²SCAN+rVV10's own states, and needn't suit a method whose value is between others.", "warnings": "The optimiser's points go through the program's interface for dynamics, which can warn of a trajectory's energy whenever the search jumps to an unrelated structure. A real change of electronic state at a given structure shows against its single point, and is then listed as a doubt."}, "known_errors": ["This sort of step missed our check against measurements. Against 3 measured activation energies of hydrides' and HCl's sticking on Si(001) and Ge(001), with zero-point terms added and the lowest of our mechanisms for each, r²SCAN+rVV10 was off by 0.33 eV on average (98% of their mean size), and too low in each. On the same structures the error was 0.26 eV (77%) in HSE06-D3(BJ), 0.21 eV (62%) in rev-vdW-DF2, 0.19 eV (57%) in RPBE. An apparent activation energy of sticking is only a rough measure of the saddle's energy from the gas.", "In 94 random steps of this kind, a second search with two to four times the tries found a path more than 0.1 eV lower, or one with no barrier, in 6, where barriers averaged 1.0 eV. Six slower ones hadn't ended, and neither search can find a mechanism that wasn't among its routes.", "On our structures, mostly of non-metals, VASP's single points repeated 133 of r²SCAN+rVV10's barriers to 0.008 eV on average (1% of their mean size), and 159 reaction energies to 0.012 eV (1%). A finer k-mesh moved such values by under 0.01 eV on average (under 1%), and by 0.17 eV at most.", "Energies are electronic ones, extrapolated to no smearing, with no zero-point, thermal or entropy terms and no spin–orbit coupling. They hold for this slab and coverage, and the slab's size wasn't varied for this case."], "doubts": ["Some of these results are doubtful; see the notes after them."], "reacting_bonds": {"site_and_mechanism": "SiCl₃ goes to a surface Si atom and H to the other", "bonds_to_form": ["Si145–Si11", "H149–Si15"], "bonds_to_break": ["Si145–H149"]}, "outcome": "One saddle was found on the path.", "values": [{"quantity": "barrier", "definition": "The energy of the saddle less that of the adsorbed complex. The path itself starts 0.03 eV above the latter, and no barrier between those two was calculated.", "eV": {"r²SCAN+rVV10": 0.28, "HSE06-D3(BJ)": 0.22, "rev-vdW-DF2": 0.23, "RPBE": 0.34}, "agreement": "The slab's 3 methods with dispersion span 0.06 eV, or 21% of r²SCAN+rVV10's value.", "zero_point_term_to_add_eV": {"r²SCAN+rVV10": -0.05}}, {"quantity": "saddle's energy from the gas", "definition": "The energy of the saddle less that of the reactants apart. It's negative where the saddle lies below the gas's level.", "eV": {"r²SCAN+rVV10": -0.13, "HSE06-D3(BJ)": -0.33, "rev-vdW-DF2": -0.17, "RPBE": 0.51}, "agreement": "The slab's 3 methods with dispersion agree on the sign, and span 0.20 eV, or 154% of r²SCAN+rVV10's value. RPBE, without dispersion, has the opposite sign to r²SCAN+rVV10.", "zero_point_term_to_add_eV": {"r²SCAN+rVV10": -0.04}}, {"quantity": "reverse barrier", "definition": "The energy of the saddle less that of the path's end.", "eV": {"r²SCAN+rVV10": 2.26, "HSE06-D3(BJ)": 2.18, "rev-vdW-DF2": 1.85, "RPBE": 1.81}, "agreement": "The slab's 3 methods with dispersion span 0.41 eV, or 18% of r²SCAN+rVV10's value.", "zero_point_term_to_add_eV": {"r²SCAN+rVV10": -0.06}}, {"quantity": "largest rise", "definition": "Each method's own largest rise from one state to a later one, between the reactants and the products, among the states that it calculated. In r²SCAN+rVV10 it's from the adsorbed complex to the saddle.", "eV": {"r²SCAN+rVV10": 0.28, "HSE06-D3(BJ)": 0.22, "rev-vdW-DF2": 0.23, "RPBE": 0.51}, "agreement": "The slab's 3 methods with dispersion span 0.06 eV, or 21% of r²SCAN+rVV10's value.", "zero_point_term_to_add_eV": {"r²SCAN+rVV10": -0.05}}, {"quantity": "adsorption energy", "definition": "The energy of the adsorbed complex less that of the reactants apart. It's negative where the gas binds, before it reacts. Only places near the reacting sites were searched.", "eV": {"r²SCAN+rVV10": -0.41, "HSE06-D3(BJ)": -0.55, "rev-vdW-DF2": -0.39, "RPBE": 0.17}, "agreement": "The slab's 3 methods with dispersion agree on the sign, and span 0.16 eV, or 39% of r²SCAN+rVV10's value. RPBE, without dispersion, has the opposite sign to r²SCAN+rVV10.", "zero_point_term_to_add_eV": {"r²SCAN+rVV10": 0.01}}, {"quantity": "reaction energy", "definition": "The energy of the path's end less that of the reactants apart. It's negative where the step releases energy. The product is the minimum in which this path ends, and may not be the lowest.", "eV": {"r²SCAN+rVV10": -2.39, "HSE06-D3(BJ)": -2.51, "rev-vdW-DF2": -2.02, "RPBE": -1.3}, "agreement": "The slab's 3 methods with dispersion agree on the sign, and span 0.49 eV, or 21% of r²SCAN+rVV10's value. RPBE, without dispersion, has the same sign as r²SCAN+rVV10.", "zero_point_term_to_add_eV": {"r²SCAN+rVV10": 0.02}}], "rate_constants": {"about": "log₁₀ of rates in s⁻¹ over one saddle at one site, by harmonic transition-state theory. Each takes its method's energies, and r²SCAN+rVV10's quantum vibrations of the atoms that the zero-point terms cover, with those under 50 cm⁻¹ raised to that. The spread is that of the methods with dispersion. It isn't the whole error, since tunnelling, other paths, anharmonic motion and the other atoms' entropy are left out. None is given where a barrier is too low for the theory, or from a molecule that the method binds by under 3kT. They haven't been checked against measurements, and aren't rates of growth or etching.", "tables": [{"of": "From the gas over the saddle. It's for a free site and an ideal gas at 1 Torr, and holds while adsorbed molecules mostly desorb again. None is given where they would mostly fill the site.", "rates": [{"celsius": 400, "log10_per_second": {"r²SCAN+rVV10": 2.0, "HSE06-D3(BJ)": 3.5, "rev-vdW-DF2": 2.3, "RPBE": -2.8}, "spread_in_decades": 1.5}, {"celsius": 600, "log10_per_second": {"r²SCAN+rVV10": 1.9, "HSE06-D3(BJ)": 3.1, "rev-vdW-DF2": 2.2, "RPBE": -1.8}, "spread_in_decades": 1.2}, {"celsius": 800, "log10_per_second": {"r²SCAN+rVV10": 1.9, "HSE06-D3(BJ)": 2.9, "rev-vdW-DF2": 2.1, "RPBE": -1.1}, "spread_in_decades": 1.0}, {"celsius": 1000, "log10_per_second": {"r²SCAN+rVV10": 2.0, "HSE06-D3(BJ)": 2.8, "rev-vdW-DF2": 2.1, "RPBE": -0.6}, "spread_in_decades": 0.8}]}, {"of": "From the adsorbed complex over the saddle. The molecule can desorb instead, so this doesn't rank gases by how readily they react.", "rates": [{"celsius": 400, "log10_per_second": {"r²SCAN+rVV10": 10.5, "HSE06-D3(BJ)": 10.9, "rev-vdW-DF2": 10.8, "RPBE": null}, "spread_in_decades": 0.4}, {"celsius": 600, "log10_per_second": {"r²SCAN+rVV10": 10.9, "HSE06-D3(BJ)": 11.2, "rev-vdW-DF2": 11.2, "RPBE": null}, "spread_in_decades": 0.3}, {"celsius": 800, "log10_per_second": {"r²SCAN+rVV10": 11.1, "HSE06-D3(BJ)": 11.4, "rev-vdW-DF2": 11.4, "RPBE": null}, "spread_in_decades": 0.3}, {"celsius": 1000, "log10_per_second": {"r²SCAN+rVV10": 11.3, "HSE06-D3(BJ)": 11.5, "rev-vdW-DF2": 11.5, "RPBE": null}, "spread_in_decades": 0.2}]}, {"of": "Backwards from the path's end over the saddle.", "rates": [{"celsius": 400, "log10_per_second": {"r²SCAN+rVV10": -3.4, "HSE06-D3(BJ)": -2.8, "rev-vdW-DF2": -0.4, "RPBE": -0.1}, "spread_in_decades": 3.0}, {"celsius": 600, "log10_per_second": {"r²SCAN+rVV10": 0.4, "HSE06-D3(BJ)": 0.9, "rev-vdW-DF2": 2.8, "RPBE": 3.0}, "spread_in_decades": 2.4}, {"celsius": 800, "log10_per_second": {"r²SCAN+rVV10": 2.8, "HSE06-D3(BJ)": 3.2, "rev-vdW-DF2": 4.7, "RPBE": 4.9}, "spread_in_decades": 1.9}, {"celsius": 1000, "log10_per_second": {"r²SCAN+rVV10": 4.4, "HSE06-D3(BJ)": 4.8, "rev-vdW-DF2": 6.1, "RPBE": 6.2}, "spread_in_decades": 1.7}]}]}, "notes": ["HSE06-D3(BJ)'s values are less sure, since the program warned of the surface before the step, the saddle, the path's end and the adsorbed complex (dispersion reference change)."], "states": {"about": "All of these are r²SCAN+rVV10's, unless a key names another method. An atom's number is its place in the cell, and a bonded neighbour is any atom within about 1.3 times the sum of the covalent radii, which at a saddle can be a mere contact. Energies count from the surface before the step, with any arriving gas far away. An imaginary wavenumber is from DFT's curvature along a direction that the optimiser's model gave, so its size is a lower limit. Stiff vibrations are the harmonic ones above 1300 cm⁻¹, of the atoms around the reacting bonds alone. Bader's charges are left out where their basins were doubtful, and on a slab with covalent bonds between like atoms, where their signs can mislead. Löwdin's are on another scale, and are too positive by the electrons that their orbitals miss, as their mean shows. Atoms' moments are Hirshfeld's. A slab's gap and edges are those of the whole thin slab at its k-points, surface states and underside included, so they aren't the material's own. Those points omit Γ, so they can overstate even the slab's gap, and serve only to compare states. Where a molecule has no bound empty level, its LUMO is a state of its box. The dipole is the whole cell's, and is positive where its positive end is on top.", "in_order": [{"state": "the surface before the step", "is": "a minimum", "bonded_neighbours_Å": {"Si11": "Si12 2.34, Si23 2.39, Si27 2.39", "Si15": "Si27 2.33, Si31 2.33, Si16 2.34"}, "loewdin_charges_e": {"Si11": -0.12, "Si15": 0.24, "mean of all atoms": 0.04}, "gap_eV": {"r²SCAN+rVV10": 0.58, "HSE06-D3(BJ)": 0.96}, "band_edges_from_the_vacuum_eV": {"r²SCAN+rVV10": {"highest_filled": -5.34, "lowest_empty": -4.76}, "HSE06-D3(BJ)": {"highest_filled": -5.51, "lowest_empty": -4.55}}, "dipole_e_Å": -0.33}, {"state": "the arriving gas", "is": "a molecule of SiHCl₃", "lengths_Å": {"Si145–H149": 1.47}, "stiff_vibrations_per_cm": [2303], "bonded_neighbours_Å": {"Si145": "H149 1.47, Cl148 2.03, Cl146 2.03, Cl147 2.03", "H149": "Si145 1.47"}, "loewdin_charges_e": {"Si145": 1.09, "H149": -0.08, "mean of all atoms": 0.07}, "homo_lumo_gap_eV": {"r²SCAN+rVV10": 7.45, "HSE06-D3(BJ)": 8.21}}, {"state": "the adsorbed complex", "is": "a minimum off the path, the lowest that was found with the gas whole, which may lie at another site", "energy_eV": -0.41, "lengths_Å": {"Si145–H149": 1.46, "Cl147–Si15": 2.67, "Si145–Si15": 3.78}, "stiff_vibrations_per_cm": [2316], "bonded_neighbours_Å": {"Si15": "Si27 2.34, Si31 2.34, Si16 2.38, Cl147 2.67", "Si145": "H149 1.46, Cl148 2.02, Cl146 2.02, Cl147 2.09", "Cl147": "Si145 2.09, Si15 2.67", "H149": "Si145 1.46"}, "loewdin_charges_e": {"Si15": 0.25, "Si145": 1.06, "Cl147": -0.12, "H149": -0.07, "mean of all atoms": 0.04}, "gap_eV": {"r²SCAN+rVV10": 0.61, "HSE06-D3(BJ)": 1.0}, "dipole_e_Å": -0.05, "other_bonds_since_the_reactants": "Si15–Cl147 formed"}, {"state": "the path's start", "is": "a minimum", "energy_eV": -0.38, "lengths_Å": {"Si145–Si11": 4.6, "H149–Si15": 1.96, "Si145–H149": 1.51}}, {"state": "the saddle", "is": "a saddle", "energy_eV": -0.13, "lengths_Å": {"Si145–Si11": 2.94, "H149–Si15": 2.0, "Si145–H149": 1.55}, "angles_deg": {"H149–Si145–Si11": 68, "Si145–H149–Si15": 169}, "imaginary_wavenumber_per_cm": 110, "stiff_vibrations_per_cm": [1633], "bonded_neighbours_Å": {"Si11": "Si27 2.35, Si12 2.36, Si23 2.39", "Si15": "Si27 2.34, Si31 2.36, Si16 2.40", "Si145": "H149 1.55, Cl146 2.04, Cl147 2.06, Cl148 2.07", "H149": "Si145 1.55"}, "loewdin_charges_e": {"Si11": -0.09, "Si15": 0.22, "Si145": 0.99, "H149": -0.11, "mean of all atoms": 0.04}, "gap_eV": {"r²SCAN+rVV10": 0.58, "HSE06-D3(BJ)": 0.96}, "dipole_e_Å": -0.56}, {"state": "the path's end", "is": "a minimum", "energy_eV": -2.39, "lengths_Å": {"Si145–Si11": 2.32, "H149–Si15": 1.49, "Si145–H149": 4.06}, "stiff_vibrations_per_cm": [2173], "bonded_neighbours_Å": {"Si11": "Si145 2.32, Si23 2.35, Si27 2.36, Si12 2.39", "Si15": "H149 1.49, Si27 2.36, Si31 2.36, Si16 2.40", "Si145": "Cl148 2.04, Cl146 2.05, Cl147 2.06, Si11 2.32", "H149": "Si15 1.49"}, "loewdin_charges_e": {"Si11": 0.0, "Si15": 0.17, "Si145": 0.93, "H149": -0.04, "mean of all atoms": 0.04}, "moments_muB": {"cell": 0.0, "Si16": 0.56, "Si12": -0.55}, "gap_eV": {"r²SCAN+rVV10": 0.62, "HSE06-D3(BJ)": 0.99}, "dipole_e_Å": -0.37}]}, "structures": {"about": "Positions in Å of the reacting groups and the atoms that hold them, with the vacuum along +z. The slab is periodic in its plane, so two bonded atoms may be printed a cell apart. The minima and saddles are r²SCAN+rVV10's.", "the path's start": "Si11 8.33 7.69 15.25; Si12 10.55 7.69 14.52; Si15 8.65 11.53 14.60; Si16 10.92 11.53 15.30; Si23 7.80 5.87 13.81; Si27 7.81 9.50 13.78; Si31 7.80 13.56 13.79; Si145 7.02 11.39 17.66; Cl146 8.45 11.16 19.06; Cl147 5.82 9.78 17.56; Cl148 5.96 13.08 17.95; H149 7.71 11.52 16.32", "the saddle": "Si11 8.34 7.79 15.12; Si12 10.62 7.72 14.51; Si15 8.62 11.46 14.70; Si16 10.94 11.51 15.31; Si23 7.76 5.87 13.83; Si27 7.80 9.54 13.65; Si31 7.79 13.50 13.86; Si145 7.49 9.47 17.39; Cl146 8.59 8.29 18.64; Cl147 5.62 8.71 16.94; Cl148 7.03 11.10 18.57; H149 8.14 10.30 16.26", "the path's end": "Si11 8.45 7.68 14.92; Si12 10.84 7.66 14.91; Si15 8.36 11.55 15.00; Si16 10.76 11.53 14.95; Si23 7.78 5.77 13.72; Si27 7.78 9.63 13.77; Si31 7.80 13.51 13.80; Si145 7.52 7.55 17.04; Cl146 7.70 5.65 17.80; Cl147 5.51 8.00 16.96; Cl148 8.39 8.85 18.35; H149 7.85 11.54 16.39"}, "notes_on_the_results": {"doubts": ["A lower electronic state turned up at the path's end, and was relaxed there. The path itself was followed in a higher one."]}, "run_times": ["relaxations with the learned potential PET-MAD and D3(BJ) (144 atoms): 34 s on 8 vCPUs (AMD EPYC).", "r²SCAN+rVV10 relaxation in our DFT code, with the learned potential PET-MAD choosing the steps, 6 runs (144 to 149 atoms): 44 to 494 s each on 16 vCPUs (AMD EPYC, Intel Xeon).", "r²SCAN+rVV10 single point in our DFT code, with a search for lower electronic states, 9 runs (144 to 149 atoms): 110 to 946 s each on 16 vCPUs (AMD EPYC, Intel Xeon).", "search for the step's paths with the learned potential PET-MAD and D3(BJ) (149 atoms): 4,517 s on 16 vCPUs (AMD EPYC).", "r²SCAN+rVV10 relaxation of a molecule in our DFT code, with the learned potential PET-MAD choosing the steps (5 atoms): 15 s on 8 vCPUs (AMD EPYC).", "r²SCAN+rVV10 single point of a molecule in our DFT code, with a search for lower electronic states (5 atoms): 18 s on 8 vCPUs (AMD EPYC).", "r²SCAN+rVV10 search for saddles and their ends in our DFT code, with the learned potential PET-MAD choosing the steps (149 atoms): 1,332 s on 16 vCPUs (Intel Xeon).", "rev-vdW-DF2 single point of a molecule in our DFT code, with a search for lower electronic states (5 atoms): 12 s on 8 vCPUs (AMD EPYC).", "RPBE single point of a molecule in our DFT code, with a search for lower electronic states (5 atoms): 7 s on 8 vCPUs (AMD EPYC).", "HSE06-D3(BJ) single point of a molecule in our DFT code, with a search for lower electronic states (5 atoms): 16 s on 8 vCPUs (AMD EPYC).", "rev-vdW-DF2 single point in our DFT code, with a search for lower electronic states (144 atoms): 54 s on 16 vCPUs (AMD EPYC).", "RPBE single point in our DFT code, with a search for lower electronic states (144 atoms): 43 s on 16 vCPUs (AMD EPYC).", "HSE06-D3(BJ) single point in our DFT code, with a search for lower electronic states (144 atoms): 22 s on one H200.", "rev-vdW-DF2 single points on 3 structures in our DFT code, with a search for lower electronic states (149 atoms): 262 s on 16 vCPUs (AMD EPYC).", "RPBE single points on 3 structures in our DFT code, with a search for lower electronic states (149 atoms): 242 s on 16 vCPUs (AMD EPYC).", "HSE06-D3(BJ) single points on 3 structures in our DFT code, with a search for lower electronic states (149 atoms): 58 s on one H200.", "r²SCAN+rVV10 force constants by finite differences in our DFT code, 4 runs (144 to 149 atoms): 349 to 2,949 s each on 16 vCPUs (AMD EPYC).", "r²SCAN+rVV10 force constants by finite differences in our DFT code (5 atoms): 65 s on 8 vCPUs (AMD EPYC)."]}